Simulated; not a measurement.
{"formula": "KAgCO3", "space_group": "Ibca", "property": "effective masses", "method": {"name": "r²SCAN without spin–orbit coupling or phonons, as the bare bands' conductivity masses, averaged over each edge's carriers at 300 K", "program": "The DFT code and BoltzTraP2 26.3.1", "known_error": "We have no test on bands as narrow as its holes', whose masses depend strongly on the functional, and whose real carriers often hop as small polarons, while in our tests the electrons' masses of 12 semiconductors were 8% off HSE06's."}, "notes": ["A carrier's mass is the harmonic mean over directions.", "The distance to the next band is the least at one k-point, among the states within 0.1 eV of the edge.", "Coordinates of k are in the reciprocal axes of the conventional cell.", "The remaining notes are on the crystal's structure and ground state.", "r²SCAN puts Cu's and Ag's filled d levels too high, so such a compound's gap is typically 0.8 to 1.5 eV too narrow, and can close."], "caution": "The crystal's structure or ground state is in some doubt; see the notes after the results.", "structure": {"cell": {"a": 5.685, "b": 5.882, "c": 20.581}, "sites": [["K", "8e", 0, 0.25, 0.1808], ["Ag", "8d", 0.25, 0.3648, 0], ["C", "8e", 0, 0.25, 0.3727], ["O", "8e", 0, 0.25, 0.3108], ["O", "16f", 0.1432, 0.115, 0.4028]], "relaxed_in": "r²SCAN", "starting_structure": "a calculated one from the Materials Project"}, "values": {"electron_mass_mₑ": 2.5, "electron_masses_by_direction_mₑ": {"along c": 1.6, "along b": 2.6, "along a": 4.9}, "electron_density_of_states_mass_mₑ": 2.4, "effective_density_of_conduction_states_at_300_K_per_cm3": 9e+19, "conduction_bottom_at": "Γ", "distance_to_the_next_conduction_band_eV": 0.4, "hole_mass_mₑ": 4.8, "hole_masses_by_direction_mₑ": {"along b": 2.7, "along c": 7.2, "along a": 8.6}, "hole_density_of_states_mass_mₑ": 8.5, "effective_density_of_valence_states_at_300_K_per_cm3": 6.3e+20, "valence_top_at": "near k = (0.29, 0, 0)", "distance_to_the_next_valence_band_eV": 0.0}, "ground_state": {"method": "r²SCAN", "program": "dft", "energy_above_hull_meV_per_atom": 0, "magnetic_order": "none"}, "notes_on_the_results": {"notes": ["The remaining notes are on the crystal's structure and ground state.", "The crystal's relaxation moved far from the starting structure."]}, "run_times": {"this_property": ["r²SCAN single point with band energies, 5 runs (24 atoms, 32 k-points): from 10 s (bands at 40 k-points) to 51 s (bands at 320 k-points) on 16 vCPUs (AMD EPYC), summing to 2.5 min.", "r²SCAN single point with band energies (24 atoms, 32 k-points, bands at 1 k-point): 10 s on 4 vCPUs (AMD EPYC).", "BoltzTraP2, band interpolation and Boltzmann transport (24 atoms, 5 bands, 458 irreducible k-points): 4 s on 4 vCPUs (Intel Xeon).", "Together these used 41 vCPU-minutes."]}}